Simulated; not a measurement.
{"formula": "CaMgAu2Al2", "space_group": "P-3m1", "property": "orbital make-up of the electronic states", "method": {"name": "r²SCAN, with Löwdin's projections of the states", "program": "our DFT code", "known_error": "In our tests on 61 crystals, our DFT code and VASP agreed within 0.05 eV on a centre and 1 point on a share nine times in ten, but another choice of orbitals often changes a share by 10 to 60% of itself, and typically moves a centre by 0.1 eV, or by 0.3 for an early metal's d and 0.7 for a metal's p."}, "notes": ["Our DFT code projects the states on free atoms' orbitals, made orthogonal by Löwdin's method, and our own script averages over energy, so counts and shares are approximate.", "A shell's centre is the mean energy of the middle 80% of its filled states, over all its element's atoms, and its marks are the means around their 10% and 90% points. Its count includes its share of the bonds, so a formally empty shell has one too.", "Energies are from the Fermi level, and states are counted down to −12 eV, or −17 for Al 3p. A shell may have gaps between its marks, so its centre is a mean and needn't be a level. Weight in a distant band can pull a mark far out, and the centre too.", "Densities of states are of both spins, and are converged to about 5%, except beside narrow peaks and in dips. Those at the Fermi level are averaged over about 0.1 eV, so beside a steep edge they take in its tail.", "The rest of the states lies in shells that aren't named, such as most elements' outer s, or in no orbital, as between the atoms. Most metals' empty p shells aren't projected on, so their neighbours' counts and shares take in part of that weight.", "The empty d shell of Ca is projected on for the shares, and not for the counts.", "The d shell of Ca is wide enough to take in part of the neighbours' states, so its weight at the Fermi level can be too high.", "These states are calculated without spin–orbit coupling, which would split Au 5d."], "structure": {"cell": {"a": 4.434, "c": 7.136}, "sites": [["Ca", "1a", 0, 0, 0], ["Mg", "1b", 0, 0, 0.5], ["Au", "2d", "1/3", "2/3", 0.2967], ["Al", "2d", "1/3", "2/3", 0.6974]], "relaxed_in": "r²SCAN", "starting_structure": "a calculated one from the Alexandria database"}, "values": {"filled_shells": {"Au 5d": {"electrons_per_atom": 9.7, "centre_eV": -5.5, "lower_mark_eV": -6.5, "upper_mark_eV": -4.4}, "Al 3p": {"electrons_per_atom": 2.9, "centre_eV": -2.99, "lower_mark_eV": -6.8, "upper_mark_eV": -0.5}}, "states_at_the_fermi_level_per_eV_per_atom": 0.33, "mean_states_per_eV_per_atom_in_ranges_from_the_fermi_level": {"−1.5 to 0 eV": 0.37, "−0.3 to 0 eV": 0.33, "0 to 0.3 eV": 0.37, "0 to 1.5 eV": 0.33}, "shares_at_the_fermi_level_percent": {"Al 3p": 53, "Ca 3d": 19, "Au 5d": 7, "the rest": 21}, "states_at_the_fermi_level_per_eV_per_atom_of_its_element": {"Ca 3d": 0.37, "Au 5d": 0.065, "Al 3p": 0.52}}, "ground_state": {"method": "r²SCAN", "program": "our DFT code", "energy_above_hull_meV_per_atom": 19, "magnetic_order": "none"}, "notes_on_the_results": {"notes": ["Within 1.5 eV of the Fermi level the density of states, per eV and atom and averaged over about 0.1 eV, is highest (0.43) at −1.25 eV. Within 1.5 eV of the Fermi level it is lowest (0.25) at +1.00 eV."]}, "run_times": {"this_property": ["Our DFT code, r²SCAN single point with density of states, 2 runs (6 atoms, 405 k-points, 2,601-point k-mesh for the density of states): 29 to 32 s each on 4 vCPUs (AMD EPYC).", "Of these, the runs added for the analysis of the shells (methods run: r²SCAN) used 1.9 vCPU-minutes.", "Of these, the runs added for the analysis of the Fermi level (methods run: r²SCAN) used 2.1 vCPU-minutes.", "A calculation may also rest on runs that weren't added for it."]}}